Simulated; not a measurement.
{"what": "Modifying a surface, as before an etch: O replaced by S, on bare bixbyite In₂O₃(111)", "coverage": "1 exchange in the cell, which is 0.6 per nm², or 1 for each (1×1) cell of the unreconstructed face", "series": "The coverage changes, through 1, 3, 6, 9, 12 and 18 in the cell.", "method": "Plane-wave PAW DFT in our DFT code, with a smooth cutoff centred on 570 eV, a Γ-centred 2×2 mesh, a dipole correction, and Gaussian smearing of 0.02 eV, extrapolated to zero. Slabs and gases were relaxed in r²SCAN+rVV10. RPBE, rev-vdW-DF2 and HSE06 are single points on the r²SCAN+rVV10 structures and lattice, and of those only rev-vdW-DF2 has dispersion. The cell keeps the untreated lattice, so a modified layer can be strained. Energies have no zero-point, thermal or spin–orbit terms, and none is a barrier. Each slab's energy had a search for lower electronic states, spin-polarised ones included (a lighter one in HSE06). Each gas is the lowest of a few shapes, in each functional's own lowest spin, which needn't be the measured ground state.", "starting_surface": "In₄₈O₇₂, over 177.7 Å². The slab was cut from the bulk crystal, with 3 trilayers, of which the lowest is held. Its back is bare and relaxed.", "search": "Basin hopping with short anneals, on the learned potentials PET-MAD-XS and PET-MAD-S (1.6), which have no spin, tried 6,433 structures, with the added atoms on the surface, in its bonds and beneath it. The surface's own atoms could move, but none was added or lost beyond the exchange, which fixes only the net composition. A structure didn't count if a molecule had come off, if two like added atoms had bonded, if one lay among the held atoms, or if it stood over 6 Å above the starting top. DFT calculated 6 of them and relaxed 6, with PET-MAD-S choosing the optimiser's steps. The lowest in this cell needn't be the real surface's form, nor one that it can reach.", "known_errors": "This surface's values haven't been checked against measurements. On elemental metals, r²SCAN+rVV10 overbound 14 measured adatoms by a mean 12% of their bonds (0.41 eV), and RPBE erred by 5%. Against nine measured enthalpies of reactions among main-group gases, the bare electronic energies were off by a mean 2% (0.16 eV) in r²SCAN+rVV10, 8% in RPBE, 5% in rev-vdW-DF2 and 2% in HSE06. Against four of tungsten's fluorides, which also lack spin–orbit coupling, r²SCAN+rVV10 overbound by a mean 7% (0.9 eV). Removal energies haven't been checked against measurements, and aren't etch rates. They can jump by several eV between coverages, with how well the hole heals. Of about 1,600 whose remaining atoms another calculation also reached, a fifth were over 10% lower with the rest in its lowest known form. RPBE's removal energies can be far below the others'. In one test each on Si, TiN and HfO₂, relaxing the slabs in RPBE at its own volume raised them by 1, 5 and 19% (up to 0.65 eV), which closed under a fifth of that difference. A second search, twice as hard and from another seed, ended over 0.05 eV a cell above or below the first in 3 of 78 plain overlayers, and in 33 of 76 rebuilt layers. Those 33 differed by a median 3% of the mean reaction energy (0.04 eV), and four by over 10%. On the same structures and one k-point, VASP differed from our DFT code by a mean 0.7% in both 173 reaction energies (0.01 eV) and 100 removal energies (0.03 eV).", "lowest_structure_in_r²SCAN+rVV10": "The added atoms lie on the surface, and break none of its back bonds.", "reaction_energies_eV (negative is downhill)": [{"reaction": "O(surface) + H₂S(g) → S(surface) + H₂O(g)", "mean_from_the_starting_surface": {"r²SCAN+rVV10": -1.36, "RPBE": -1.12, "rev-vdW-DF2": -1.24, "HSE06": -1.48}, "methods_on_its_sign": "they agree"}, {"reaction": "O(surface) + 1/2 S₂(g) → S(surface) + 1/2 O₂(g)", "mean_from_the_starting_surface": {"r²SCAN+rVV10": 0.31, "RPBE": 0.48, "rev-vdW-DF2": 0.41, "HSE06": 0.19}, "methods_on_its_sign": "they agree"}], "the_modified_layer": {"about": "All in r²SCAN+rVV10, as means over each group. For the surface's own atoms, two numbers are the values before and after the modification. Bonds are judged by distance. A back bond joins two of the starting surface's atoms, other than H and terminal groups, and counts as broken once it's 25% longer or another atom has gone into it. ICOHP (more negative for a stronger covalent bond, and not a bond energy) and the bond order ICOBI come from our DFT code's own, still provisional projection, and compare only between bonds of the same elements. Bader's charges are left out where their basins are in doubt. Löwdin's depend on the projection, and show only trends.", "added_atoms": [{"atoms": "1 S, bonded to 3 In", "height_over_those_Å": 1.21, "Bader_charge_e": -0.91, "Löwdin_charge_e": -0.32, "S–In": {"length_Å": 2.525, "ICOHP_eV": -4.32, "ICOBI": 0.68}}], "lowest_and_highest_added_atom_over_the_starting_top_Å": [0.31, 0.31], "mean_distance_to_the_nearest_like_added_atom_Å": {"S": 14.32}, "the_surface's_atoms": [{"atoms": "3 In, bonded to 1 S of the added atoms", "rise_Å": 0.04, "Bader_charge_e": [1.9, 1.8], "change_of_Löwdin_charge_e": -0.13, "back_bonds_an_atom": {"before": 5.0, "kept": 4.0, "lost_in_the_exchange": 1.0}, "kept_back_bonds": {"to": "O", "length_Å": [2.166, 2.16], "ICOHP_eV": [-3.73, -3.74], "ICOBI": [0.471, 0.471]}}], "broken_back_bonds_in_the_cell": 0}, "levels_eV": {"about": "The edges are the highest filled and lowest empty levels on the mesh, from the vacuum over the top face. The whole slab's are often states of its untreated back, so the upper half's take only levels with a third or more of their weight above about the starting slab's middle, and can jump by 1 eV or more as a level crosses that share. They are a thin slab's, which may be surface states, and aren't the bulk's ionisation energy or electron affinity.", "edges": {"r²SCAN+rVV10": {"before": {"whole_slab": [-6.5, -5.09], "upper_half": [-6.5, -5.09]}, "after": {"whole_slab": [-6.63, -5.19], "upper_half": [-6.63, -5.19]}}, "HSE06": {"before": {"whole_slab": [-7.18, -4.8], "upper_half": [-7.18, -4.8]}, "after": {"whole_slab": [-7.32, -4.9], "upper_half": [-7.32, -4.9]}}}, "rise_of_the_vacuum_level_over_the_held_atoms'_potential": {"r²SCAN+rVV10": 0.15, "RPBE": 0.15, "rev-vdW-DF2": 0.12, "HSE06": 0.17}}, "other_structures": {"others_that_r²SCAN+rVV10_relaxed_to_within_0.01_to_0.2_eV_a_cell": 2}, "structure": {"about": "Relaxed in r²SCAN+rVV10, in Cartesian Å, and without its 58 deepest atoms.", "cell": [[14.324, 0.0, 0.0], [-7.162, 12.405, 0.0], [0.0, 0.0, 27.0]], "added": ["S 5.49 5.29 10.26"], "others": ["O -5.46 11.35 9.95", "O 0.07 2.01 9.94", "O 5.39 11.47 9.94", "O 3.62 1.78 9.60", "O 10.91 2.26 9.58", "O 6.94 8.36 9.57", "O 7.01 2.08 9.49", "O 9.03 4.96 9.47", "O -1.92 4.98 9.45", "O 3.79 8.28 9.43", "O -1.88 11.58 9.43", "In 14.32 0.00 9.16", "In 5.16 3.08 9.13", "In 7.45 6.38 9.12", "In 8.97 2.86 9.09", "In 11.07 0.20 8.98", "In 8.62 9.51 8.97", "In 1.79 2.72 8.97", "In 3.58 6.26 8.89", "In -1.52 2.96 8.86", "In 5.36 9.62 8.85", "In -3.85 12.22 8.85", "In 7.08 0.05 8.84", "In 10.75 6.06 8.84", "In -0.33 6.04 8.62", "In -1.77 9.66 8.62", "In 2.09 9.14 8.62", "O 1.52 6.98 8.62", "O 0.36 10.26 8.58", "O -1.91 7.58 8.58", "O 9.23 7.50 8.35", "O 3.23 4.20 8.33", "O 9.06 0.68 8.33", "O 0.34 4.04 8.09", "O -3.84 10.08 8.09", "O 3.50 10.70 8.07", "O 12.73 0.97 7.87", "O 1.62 0.90 7.86", "O 7.12 10.56 7.86", "O 7.08 6.06 7.04", "O 5.52 3.10 7.03", "O 8.87 3.22 6.99", "O 3.79 6.45 6.76", "O 6.83 0.06 6.71", "O 10.86 5.88 6.71", "O -1.93 3.41 6.57", "O -3.25 12.37 6.57", "O 5.18 9.03 6.57", "O -0.30 6.29 6.49", "O 1.87 8.99 6.49", "O -1.57 9.53 6.48", "In 3.79 4.27 6.22", "In 8.97 6.97 6.19", "In 8.72 1.14 6.19", "In -2.05 7.44 6.12", "In 1.74 6.91 6.11", "In 0.31 10.45 6.11", "In 7.16 4.13 6.00", "In 0.00 4.14 5.97", "In -3.58 10.33 5.97", "In 3.58 10.34 5.97"]}, "beyond_DFT": {"method": "The RPA is exact exchange and the random-phase approximation's correlation on PBEsol's orbitals, in our DFT code, as single points without spin on the r²SCAN+rVV10 structures, and rSE adds renormalised single excitations. The slabs have one shifted k-point, or 2×2 where that needed a large correction, and 10 Å or more of vacuum, and the response a cutoff of 200 eV, with our DFT code's own corrections for the mesh and that cutoff. A 2×2 mesh moved three such energies by at most 2%, and six with large corrections by 1 to 22% (about 0.02 eV at most). 400 eV moved three on Si(100) by about 1%. These values haven't been checked against measurements.", "k_mesh": "1×1", "reaction": "O(surface) + H₂S(g) → S(surface) + H₂O(g)", "mean_from_the_starting_surface_eV": {"RPA": -1.34, "RPA+rSE": -1.02}}, "run_times": ["r²SCAN+rVV10 relaxation of the starting surface in our DFT code, with other functionals' single points (120 atoms): 1,735 s on 16 vCPUs (Intel Xeon).", "r²SCAN+rVV10 relaxations of a gas in our DFT code, with other functionals' single points, 4 runs (2 to 3 atoms): 143 to 800 s each on 8 vCPUs (AMD EPYC).", "relaxations with the treatment undone, on the learned potential PET-MAD-S (1.6): 187 s on 16 vCPUs (Intel Xeon).", "HSE06 single points in our DFT code, from r²SCAN+rVV10's states (120 atoms): 53 s on one H200.", "basin hopping on the learned potentials PET-MAD-XS and PET-MAD-S (1.6), 2 runs (120 atoms): 1,542 to 1,797 s each on 16 vCPUs (AMD EPYC).", "r²SCAN+rVV10 relaxations of a coverage's candidates in our DFT code, with other functionals' single points (120 atoms): 2,265 s on 16 vCPUs (AMD EPYC).", "HSE06 single points in our DFT code, from r²SCAN+rVV10's states (120 atoms): 2,187 s on 32 vCPUs (AMD EPYC 9755).", "the RPA on PBEsol's orbitals, in our DFT code, 3 runs (3 to 120 atoms): 13 to 90 s each on one H100.", "the RPA on PBEsol's orbitals, in our DFT code (120 atoms): 87 s on one H200."]}